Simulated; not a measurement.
{"formula": "Cr2Pd5Pt5", "space_group": "C2/m", "property": "altermagnetism and spin splitting", "method": {"name": "r²SCAN", "program": "dft", "known_error": "Its classing of a given order agreed with a second analysis for all 137 antiferromagnets in our tests, so it is as sure as the calculated order and structure."}, "notes": ["The values leave out spin–orbit coupling.", "The remaining notes are on the crystal's structure and ground state.", "r²SCAN puts the magnetic metals Cr, Fe and Co too low in energy beside many of their compounds, so one that has been made can seem unstable, most of all where that element is among its competing phases.", "r²SCAN can give a metal moments that are too large, or that the real one lacks, and can choose the wrong order."], "values": {"is_altermagnet": false, "largest_spin_moment_within_a_sphere_μB": 3.08}, "structure": {"cell": {"a": 11.698, "b": 3.879, "c": 8.757, "beta": 116.38}, "sites": [["Cr", "4i", 0.0844, 0, 0.7525], ["Pd", "2a", 0, 0, 0], ["Pd", "4i", 0.1653, 0, 0.4987], ["Pd", "4i", 0.2544, 0, 0.2526], ["Pt", "2d", 0, 0.5, 0.5], ["Pt", "4i", 0.3321, 0, 0.9989], ["Pt", "4i", 0.4216, 0, 0.7497]], "relaxed_in": "r²SCAN", "starting_structure": "a calculated one from the Alexandria database"}, "ground_state": {"method": "r²SCAN", "program": "dft", "energy_above_hull_meV_per_atom": 22, "magnetic_order": "antiferromagnetic"}, "notes_on_the_results": {"notes": ["In the calculated order, spins are parallel out to 3.96 Å, and opposed in all of the Cr–Cr pairs at 4.76 Å and in all at 5.50 Å. The real crystal's pattern can be another.", "It isn't an altermagnet, since a translation takes one spin's atoms to the other's, which makes the two spins' bands the same at every k-point. None of the orders that were searched is one."]}}